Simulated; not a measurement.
{"formula": "TiCrCu4Al2", "space_group": "P4/mmm", "property": "plasma frequency and Fermi velocity", "method": {"name": "r²SCAN", "program": "The DFT code and BoltzTraP2 26.3.1", "known_error": "In our tests on 28 metals, its plasma frequencies missed the measured ones by 13% in the median and were mostly too high, most of all in the magnets Fe and FeSn, at 1.7 and 2.6 times the measured."}, "notes": ["BoltzTraP2 interpolated the bands from 252 irreducible k-points. The sums over the Fermi surface are at 300 K, without spin–orbit coupling. The plasma frequency is Drude's, unscreened. All electrons are taken to have one mean free path λ, which isn't calculated. Correlations that make electrons heavier are left out.", "These are the figures of the magnetic order that is given, and can change much with that order.", "The remaining notes are on the crystal's structure and ground state.", "r²SCAN puts the magnetic metals Cr, Fe and Co too low in energy beside many of their compounds, so one that has been made can seem unstable, most of all where that element is among its competing phases.", "r²SCAN can give a metal moments that are too large, or that the real one lacks, and can choose the wrong order."], "values": {"plasma_frequency_eV": 3.29, "rms_fermi_velocity_1e5_m_per_s": 4.04, "resistivity_times_mean_free_path_1e-16_ohm_m2": 19.3, "lowest_plasma_frequency_eV": 2.97, "highest_plasma_frequency_eV": 3.86, "resistivity_times_mean_free_path_along_best_axis_1e-16_ohm_m2": 14.4, "resistivity_times_mean_free_path_along_worst_axis_1e-16_ohm_m2": 23.2}, "structure": {"cell": {"a": 4.244, "c": 5.894}, "sites": [["Ti", "1a", 0, 0, 0], ["Cr", "1d", 0.5, 0.5, 0.5], ["Cu", "4i", 0, 0.5, 0.2452], ["Al", "1b", 0, 0, 0.5], ["Al", "1c", 0.5, 0.5, 0]], "relaxed_in": "r²SCAN", "starting_structure": "a calculated one from the Open Quantum Materials Database"}, "ground_state": {"method": "r²SCAN", "program": "dft", "energy_above_hull_meV_per_atom": 61, "magnetic_order": "antiferromagnetic"}, "notes_on_the_results": {"notes": ["The plasma frequency is 2.97 eV in the ab plane and 3.86 along c, with a root mean square of 3.29. On their own k-mesh, these sums have 0.34 states per eV and atom at the Fermi level.", "The resistivity times λ is 23.2 × 10⁻¹⁶ Ω m² in the ab plane and 14.4 along c, with a harmonic mean of 19.3."]}, "run_times": {"this_property": ["r²SCAN single point with band energies, 5 runs (16 atoms, 432 k-points, spin-polarised): from 27 s (bands at 252 k-points) to 1.8 min (bands at 320 k-points) on 16 vCPUs, summing to 4.2 min.", "BoltzTraP2, band interpolation and Boltzmann transport, 3 runs (16 atoms, 16 bands): from 4 s (48 irreducible k-points) to 5 s (252 irreducible k-points) on 4 vCPUs (AMD EPYC), summing to 13 s.", "Together these used 68 vCPU-minutes."]}}